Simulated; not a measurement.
{"formula": "BaPd2", "space_group": "Fd-3m", "property": "surface energy and work function", "of": {"face": "(1 0 0)", "terminations": ["2 Pd, with Ba at 1.00 Å beneath it as cut", "Ba, with 2 Pd at 1.00 Å beneath it as cut"]}, "method": {"name": "r²SCAN on a slab", "program": "dft", "known_error": "In our r²SCAN tests, work functions were 0.2 eV too low on average and up to 0.7 (37 faces of 16 crystals), and five elements' mean surface energies within 21% of measurement; compounds' are untested."}, "notes": ["Those differ slightly, which adds to the error of any difference between the runs, and can by itself fail a check.", "The surface stress is rough: in our test on one face of a metal, it went from 0.8 to 1.9 N/m with the mesh and the thickness.", "The cut breaks 31.1 Ba–Pd (3.32 Å), 12.5 Pd–Pd (2.83 Å) and 6.2 Ba–Ba (3.47 Å) bonds per nm², for the two new faces together.", "The slab's two sides differ, so its energy and stress are their means, and any pair of numbers is in the order of the terminations.", "The slab is bare and stoichiometric. A learned potential (PET-OMat) chose its cut and starting positions, from which r²SCAN relaxed it, with its middle held. A reconstruction may have been missed, and no other thickness was tried."], "values": {"mean_surface_energy_J_per_m2": 1.01, "work_function_eV": [3.28, 2.11], "mean_tensile_surface_stress_averaged_over_directions_N_per_m": 1.5, "outer_atoms_move_out_from_slab_middle_A": [{"Pd": -0.24}, {"Ba": 0.1}]}, "structure": {"origin_choice": 2, "cell": {"a": 8.013}, "sites": [["Ba", "8a", 0.125, 0.125, 0.125], ["Pd", "16d", 0.5, 0.5, 0.5]], "relaxed_in": "r²SCAN", "starting_structure": "a calculated one from the Materials Project", "slab": {"atoms": 24, "thickness_A": 16.0, "surface_cell": {"a": 5.67, "b": 5.67, "gamma": 90.0}}}, "ground_state": {"method": "r²SCAN", "program": "dft", "energy_above_hull_meV_per_atom": 0, "magnetic_order": "none"}, "notes_on_the_results": {"notes": ["Another cut of this face gives 0.92 J/m².", "Another cut of this face gives 0.93 J/m²."]}, "run_times": {"this_property": ["The learned potential PET-OMat, first guess at the structure, which DFT may not use (6 atoms): 9 s on 4 vCPUs (AMD EPYC).", "The learned potential PET-OMat, screening and relaxations of candidate slabs, 3 runs (at most 112 atoms): from 36 s (1 face) to 1.9 min (7 faces) on 16 vCPUs, summing to 3.4 min.", "r²SCAN relaxation in a fixed cell (18 atoms, 49 k-points, cell with vacuum, 4 steps): 74 s on 16 vCPUs (AMD EPYC).", "r²SCAN single point (18 atoms, 100 k-points, cell with vacuum): 40 s on 16 vCPUs (AMD EPYC).", "r²SCAN single point, 3 runs (6 atoms): from 61 s (1,500 k-points) to 1.8 min (1,610 k-points) on 4 vCPUs (AMD EPYC), summing to 4.0 min.", "r²SCAN single point, 9 runs: from 25 s (12 atoms, 833 k-points) to 92 s (48 atoms, 50 k-points, cell with vacuum) on 16 vCPUs (AMD EPYC), summing to 9.1 min.", "r²SCAN relaxation in a fixed cell, 6 runs (cell with vacuum): from 45 s (24 atoms, 49 k-points, 4 steps) to 1.7 min (48 atoms, 28 k-points, 4 steps) on 16 vCPUs (AMD EPYC), summing to 6.5 min.", "Together these used 5.9 vCPU-hours.", "These runs were for 7 cuts of its faces together."]}}